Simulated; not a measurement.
{"what": "The least recoil energy that knocks Co off a surface, as in sputtering and in the ion step of plasma atomic layer etching", "surface": "bare Co(10-10)", "kick": "It's given to the Co atom, along the outward normal.", "series": "Other records change the material, its ending, the modifier, its coverage, the kicked atoms or the angle.", "method": "Born–Oppenheimer molecular dynamics in plane-wave PAW DFT, with r²SCAN in VASP, a cutoff of 400 eV and no dipole correction. It has a shifted 2×2 mesh, Gaussian smearing of 0.2 eV, whose free energy it follows, and the PAW file Co.", "search": "The kicked atoms are given one common velocity, and the rest start still, at 0 K. Velocity Verlet moves them on VASP's forces, with no thermostat and a time step that keeps each move under about 0.1 Å. As bonds stretch, the electrons are solved again from spin-polarised starts, and a lower state is taken. A trial near the threshold then goes back to about where that state became the lower. The energy that it still gains is added to the outward motion of the kicked atoms and their ligands. A trial ends once the leading atom has turned back, or has come clear, with whatever it carries, by 2.5 Å more than the covalent radii's sum and at least 4 Å, or by 0.8 Å less once it's over the whole slab and pulled by under 0.2 eV/Å. One that does neither in 1.6 ps or 700 steps, or that nears the slab's next image, counts as not leaving. One that is clear counts as leaving if it has energy to spare. That is its kinetic energy along the normal, less the binding that remains and the numerical drift of the total energy, of which a hot molecule, or one with atoms that weren't kicked, is charged only its rise's share. The binding comes from the slab and the fragment calculated apart, each neutral and as it stands. Kicks are tried until one that takes it off and one that doesn't lie within 6%. That assumes that a stronger kick never does less, which can fail where the atom runs into others or can take them with it. Where that seemed likely, a weaker kick was tried too.", "limits": "This is one site and one direction, and counts only the first flight. What leaves is taken to be neutral, and the electrons stay in their lowest state that was found. Their total spin is free to change, which a real flight may be too quick for, and would then cost more. There are no vibrations, which would spread the threshold, and no spin–orbit coupling, which would lower it for a heavy open-shell atom. It isn't the ion energy at which sputtering begins, since an ion passes on only part of its energy, and that has to be turned outwards.", "check_against_measurements": "Three thresholds in r²SCAN were checked against electron-beam damage. A threshold's largest part is the energy to free an atom, which was checked by 24 elements' cohesive energies, without zero-point or spin–orbit terms. In r²SCAN those are a mean of 0.36 eV (6%) off, and the differences between elements 0.51 eV (25%), of which 94% have the right sign. The three thresholds meet the marks that were set beforehand, but those differences miss theirs, of 20%, so a comparison between elemental solids is rough. Co's own cohesive energy is 4.65 eV, 6.0% over the measured one (Kittel, 2005).", "slab": "Co₆₄, over 79 Å². The slab was cut from the bulk crystal, with 8 atomic layers. The lowest 2 are held at the bulk's places. Its lattice is r²SCAN+rVV10's, from our DFT code. Its free atoms were relaxed in r²SCAN in VASP, to a largest force of 0.03 eV/Å. The relaxation was local, and in this one cell, so it can miss a reconstruction of the real face.", "threshold_in_r²SCAN": {"eV": 5.74, "between_eV": [5.589, 5.896], "found": "as the middle of those two kicks, to within 2.7%", "the_Co_leaves_just_above_it_as": "Co", "ratio_to_the_frozen_removal_energy": 1.05}, "the_kicked_atoms": {"about": "In r²SCAN, before the kick. Bonds are judged by distance, up to 1.25 times the covalent radii's sum, but none is counted between a compound's cations, and only one for an H on a non-metal. Bader's charges scatter by about 0.1 e between like atoms.", "kicked_mass_Da": 58.9, "depth_of_the_Co_under_the_highest_atom_Å": 0.0, "bonds_to_the_rest_Å": {"Co–Co": [2.39, 2.39, 2.44, 2.44, 2.44, 2.44, 2.46, 2.46]}, "Bader_charges_e": {"the_kicked_Co": 0.0, "mean_of_the_atoms_that_hold_it": {"Co": -0.01}}, "the_slab's_moment_μB": 115.0}, "frozen_removal_energy": {"about": "The energy to take the kicked atoms far away with every atom frozen, theirs and the slab's, as single points on the r²SCAN structure. The slab and the free atoms are each neutral, and each the lowest that a few starting spins led to. The other methods start from r²SCAN's electronic states, and only rVV10 has long-range dispersion. Nothing relaxes, so it's more than a desorption energy.", "eV": {"r²SCAN": 5.45, "r²SCAN+rVV10": 5.72, "PBEsol": 6.87, "RPBE": 5.09}, "the_methods": "agree that it costs energy", "spread_eV": 1.78, "spread_%_of_r²SCAN's": 32.7, "moments_in_r²SCAN_μB": {"free Co": 3, "the slab that is left": 113.6}, "note": "The slab that is left has 103.7 μB in PBEsol and 104.3 μB in RPBE."}, "trials_in_r²SCAN": [{"kick_eV": 5.589, "outcome": "the Co turned back", "after_fs": 336, "steps_calculated": 90, "highest_rise_Å": 3.81, "drift_of_the_total_energy_%_of_the_kick": -1.7}, {"kick_eV": 5.896, "outcome": "Co leaves", "after_fs": 200, "steps_calculated": 55, "highest_rise_Å": 4.16, "kinetic_energy_along_the_normal_eV": 0.2, "spare_eV": 0.03, "drift_of_the_total_energy_%_of_the_kick": -0.8}, {"kick_eV": 6.22, "outcome": "Co leaves", "after_fs": 178, "steps_calculated": 75, "highest_rise_Å": 4.32, "kinetic_energy_along_the_normal_eV": 0.49, "spare_eV": 0.36, "drift_of_the_total_energy_%_of_the_kick": -1.2}, {"kick_eV": 7.929, "outcome": "Co leaves", "after_fs": 128, "steps_calculated": 52, "highest_rise_Å": 4.53, "kinetic_energy_along_the_normal_eV": 2.17, "binding_that_remains_eV": 0.13, "spare_eV": 2.09, "gained_by_changes_of_spin_state_eV": 0.12, "drift_of_the_total_energy_%_of_the_kick": -0.6}], "the_slowest_flight_that_left": {"about": "In r²SCAN, after the kick of 5.896 eV. The rise, the kinetic energy and the pull are along the normal, for the centre of mass of the kicked atoms with any ligands that hung on them, less any that have broken away. Their moment is that within the PAW spheres, which hold only part of it.", "columns": ["fs", "rise_Å", "kinetic_energy_eV", "the_cell's_potential_energy_eV", "pull_back_eV_per_Å", "moment_μB"], "rows": [[13.45, 0.58, 5.29, 0.58, 1.67, 2.16], [24.61, 1.03, 4.48, 1.35, 1.99, 2.24], [39.53, 1.56, 3.37, 2.39, 2.1, 2.29], [53.92, 2.0, 2.46, 3.27, 2.0, 2.32], [74.93, 2.53, 1.53, 4.24, 1.55, 2.41], [102.23, 3.06, 0.84, 4.95, 1.04, 2.47], [136.39, 3.54, 0.45, 5.33, 0.61, 2.48], [182.45, 4.01, 0.24, 5.36, 0.28, 2.46]], "hardest_pull_eV_per_Å": 2.12, "at_a_rise_of_Å": 1.38, "as_Co_comes_clear": {"angle_from_the_normal_deg": 2, "kinetic_energy_of_its_sideways_motion_eV": 0.0, "kinetic_energy_of_the_slab_eV": 0.24, "largest_move_of_an_atom_of_the_slab_Å": 0.17}}, "least_energy_of_a_particle_that_could_give_the_kick": {"about": "By the kinematics of one elastic head-on collision, from the r²SCAN threshold. They hold only for one direct hit from behind the atom, as by an electron that has crossed a thin foil, and aren't thresholds for a plasma's ions.", "an_ion_eV": {"He": 24.1, "Ne": 7.56, "Ar": 5.96, "Kr": 5.92, "Xe": 6.71}, "an_electron_keV": 136.0}, "tests_of_the_method": {"The frozen removal energy in r²SCAN on a shifted 3×4 mesh": {"eV": 5.47, "difference_eV": 0.03, "difference_%": 0.5}, "The frozen removal energy in r²SCAN with harder or semicore PAW files at 600 eV": {"eV": 5.48, "difference_eV": 0.03, "difference_%": 0.6}}, "structure": {"about": "In Å, with atoms counted from 0.", "cell": [[9.853, 0.0, 0.0], [0.0, 8.009, 0.0], [0.0, 0.0, 21.1]], "symbols": ["Co", "Co", "Co", "Co", "Co", "Co", "Co", "Co", "Co", "Co", "Co", "Co", "Co", "Co", "Co", "Co", "Co", "Co", "Co", "Co", "Co", "Co", "Co", "Co", "Co", "Co", "Co", "Co", "Co", "Co", "Co", "Co", "Co", "Co", "Co", "Co", "Co", "Co", "Co", "Co", "Co", "Co", "Co", "Co", "Co", "Co", "Co", "Co", "Co", "Co", "Co", "Co", "Co", "Co", "Co", "Co", "Co", "Co", "Co", "Co", "Co", "Co", "Co", "Co"], "positions": [[2.463, 1.001, 2.0], [2.463, 5.006, 2.0], [4.927, 1.001, 2.0], [4.927, 5.006, 2.0], [7.39, 1.001, 2.0], [7.39, 5.006, 2.0], [0.0, 1.001, 2.0], [0.0, 5.006, 2.0], [3.695, 3.003, 2.711], [3.695, 7.008, 2.711], [6.158, 3.003, 2.711], [6.158, 7.008, 2.711], [8.622, 3.003, 2.711], [8.622, 7.008, 2.711], [1.232, 3.003, 2.711], [1.232, 7.008, 2.711], [3.695, 1.001, 4.088], [3.695, 5.006, 4.088], [6.158, 1.001, 4.088], [6.158, 5.006, 4.088], [8.622, 1.001, 4.088], [8.622, 5.006, 4.088], [1.232, 1.001, 4.088], [1.232, 5.006, 4.088], [4.927, 3.003, 4.844], [4.927, 7.008, 4.844], [7.39, 3.003, 4.844], [7.39, 7.008, 4.844], [0.0, 3.003, 4.844], [0.0, 7.008, 4.844], [2.463, 3.003, 4.844], [2.463, 7.008, 4.844], [4.927, 1.001, 6.265], [4.927, 5.006, 6.265], [7.39, 1.001, 6.265], [7.39, 5.006, 6.265], [0.0, 1.001, 6.265], [0.0, 5.006, 6.265], [2.463, 1.001, 6.265], [2.463, 5.006, 6.265], [6.158, 3.003, 7.01], [6.158, 7.008, 7.01], [8.622, 3.003, 7.01], [8.622, 7.008, 7.01], [1.232, 3.003, 7.01], [1.232, 7.008, 7.01], [3.695, 3.003, 7.01], [3.695, 7.008, 7.01], [6.158, 1.001, 8.415], [6.158, 5.006, 8.415], [8.622, 1.001, 8.415], [8.622, 5.006, 8.415], [1.232, 1.001, 8.415], [1.232, 5.006, 8.415], [3.695, 1.001, 8.415], [3.695, 5.006, 8.415], [7.39, 3.003, 9.064], [7.39, 7.008, 9.064], [0.0, 3.003, 9.064], [0.0, 7.008, 9.064], [2.463, 3.003, 9.064], [2.463, 7.008, 9.064], [4.927, 3.003, 9.064], [4.927, 7.008, 9.064]], "held_atoms": [0, 1, 2, 3, 4, 5, 6, 7, 8, 9, 10, 11, 12, 13, 14, 15], "kicked_atoms": [56], "direction_of_the_kick": [0, 0, 1], "moves_of_over_0.2_Å_by_the_end_of_the_trial_at_5.896_eV": {"Co 56": [-0.02, 0.01, 4.16]}}, "run_times": ["r²SCAN relaxation in VASP (64 atoms): 2,038 s on 32 vCPUs (AMD EPYC).", "single point in VASP (r²SCAN), 9 runs (63 to 64 atoms): 610 to 5,170 s each on 32 vCPUs (AMD EPYC, Intel Xeon).", "single points of a free atom or molecule in VASP, in several spin states (r²SCAN), 2 runs (1 atoms): 678 to 1,464 s each on 16 vCPUs (AMD EPYC).", "a leg of a r²SCAN trajectory in VASP, 21 runs (64 atoms): 3,336 to 15,168 s each on 32 vCPUs (AMD EPYC, Intel Xeon).", "single points in VASP (r²SCAN, r²SCAN+rVV10, PBEsol, RPBE), 2 runs (63 to 64 atoms): 1,258 to 1,696 s each on 32 vCPUs (AMD EPYC).", "single points of a free atom or molecule in VASP, in several spin states (r²SCAN, r²SCAN+rVV10, PBEsol, RPBE) (1 atoms): 903 s on 16 vCPUs (AMD EPYC).", "r²SCAN single point in VASP, with Bader's charges by critic2 (64 atoms): 568 s on 32 vCPUs (AMD EPYC)."]}